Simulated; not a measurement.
{"formula": "Y3ScIn12", "space_group": "P4/mmm", "property": "optical response and colour of a metal", "method": {"name": "r²SCAN", "program": "dft", "known_error": "In our tests on 21 metals, its reflectance near 633 nm missed the measured one by 4 percentage points in the median, but by 19 to 28 in copper, TiN and AuAl₂, and in an earlier test by 38 in VN."}, "notes": ["The spectrum is that of independent particles, without local fields or spin–orbit coupling. The free electrons' damping isn't calculated, but taken as 0.1 eV. The transitions between bands are smeared by 0.1 eV, and their lifetimes, which would smooth peaks and dips, are left out.", "A reflectance is a flat surface's at normal incidence, and the colour is that of its mirror reflection in daylight. They and ε are means over polarisations. The film is free-standing and has that mean ε, and the sunlight is AM1.5G. The sphere is far smaller than the wavelength, and a value for a range is a mean over photon energy.", "The lowest plasmon is taken as the first energy at which ε₁ rises through zero with an ε₂ under 2, or under 5 if that zero is sharp. The strongest peak of energy loss can lie far higher. Over 8 eV ε₁ often grazes zero, so the plasmon can be many eV wide, and another zero could have counted. Its energy hasn't been tested against measurement."], "structure": {"cell": {"a": 4.585, "c": 18.319}, "sites": [["Y", "1a", 0, 0, 0], ["Y", "2g", 0, 0, 0.2539], ["Sc", "1b", 0, 0, 0.5], ["In", "1c", 0.5, 0.5, 0], ["In", "1d", 0.5, 0.5, 0.5], ["In", "2h", 0.5, 0.5, 0.2522], ["In", "4i", 0, 0.5, 0.1267], ["In", "4i", 0, 0.5, 0.3806]], "relaxed_in": "r²SCAN", "starting_structure": "a calculated one from the Alexandria database"}, "values": {"unscreened_plasma_energy_of_free_electrons_eV": 5.93, "least_unscreened_plasma_energy_over_polarisations_eV": 5.85, "polarisation_of_plasmon_and_onset": "none, as they are those of the mean ε", "lowest_plasmon_eV": 12.17, "interband_onset_eV": null, "reflectance_percent": {"450 nm": 67, "550 nm": 71, "633 nm": 72, "650 nm": 71}, "permittivity_at_633_nm": {"ε1": -18, "ε2": 31}, "interband_ε2": {"0.5 eV": 48, "0.75 eV": 20, "1 eV": 37, "1.25 eV": 43, "1.5 eV": 39, "2 eV": 28, "3 eV": 11, "5 eV": 7.2}, "plasmonic_quality_−ε1/ε2_at_633_nm": 0.58, "colour_CIELAB": {"L*": 88, "a*": 0, "b*": 4, "C*": 4}, "sunlight_absorbed_by_an_opaque_piece_percent": 29, "daylight_through_a_10_nm_film_percent": 17, "width_of_hyperbolic_range_eV": 0.0, "absorption_of_a_small_sphere_in_water_um2_per_um3": {"400 to 700 nm": 13, "700 to 1350 nm": 3.5}, "mean_interband_ε2_from_800_to_2500_nm": 35}, "ground_state": {"method": "r²SCAN", "program": "dft", "energy_above_hull_meV_per_atom": 1, "magnetic_order": "none"}, "notes_on_the_results": {"notes": ["The free electrons' plasma energy is 5.93 eV (6.0 across c and 5.8 along c). With the transitions between bands, the lowest plasmon lies at 12.17 eV, where the mean ε₁ rises through zero and ε₂, with the free electrons' part, is 0.13.", "Up to 8 eV, the mean ε₂ of the transitions between bands has a local peak of 43 at 1.2 eV. It is already over 1 at 0.3 eV, the lowest energy that is looked at, so no onset is given. A clear window, in which it stays under 1 just above the plasmon, is looked for only where the plasmon lies under 5 eV.", "The absorption of a small sphere of it in water has no strong, clear peak between 0.5 and 5 eV, but rises to 68 μm² per μm³ by 5 eV. The sphere's plasmon needs ε₁ near −3.5 and a small ε₂."]}, "run_times": {"this_property": ["r²SCAN single point with independent-particle optics (16 atoms, 196 k-points, 98-point k-mesh for the optics, 230 bands, k·p interpolation between the k-points): 2.4 min on 4 vCPUs (AMD EPYC)."]}}